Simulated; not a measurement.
{"formula": "Ti2WPd", "space_group": "P4/mmm", "property": "relaxed structure and formation energy", "method": {"name": "r²SCAN", "program": "our DFT code", "known_error": "On alloys and other crystals with few anions or none in our tests, it missed measured formation enthalpies by 0.05 eV per atom and volumes by 1.5% on average. Its competing phases and elements may have used one too. Put on one zero, their energies agreed within 0.13 meV per atom in nine of ten, but about one magnetic run in fifty ended in another state."}, "notes": ["A learned potential took the relaxation's first steps, and DFT finished it. No distortion of lower symmetry was looked for, except any that an order of spins or orbitals brings, so the crystal may be unstable against one.", "The values with spin–orbit coupling rest on a further run, with no atom moved. All the others leave it out. In our tests on six compounds, our DFT code and VASP differed by 0.01 eV per atom on average in the coupling's effect on the formation energy.", "The hull is built from a list of measured and predicted phases of these elements, in the same method. Most of those were relaxed by a learned potential and then loosely by DFT, which in a few left the potential's cell as it was.", "In our tests the cohesive energies of 22 transition metals missed by 0.4 eV per atom on average, and a compound carries its elements' errors in proportion.", "The states at the Fermi level are averaged over about 0.1 eV.", "The formation energy is relative to ω-Ti (lower in r²SCAN than its usual form), bcc W and fcc Pd (ferromagnetic in r²SCAN, unlike the real metal; the moments lower that metal by about 10 meV per Pd atom)."], "values": {"formation_energy_eV_per_atom": -0.352, "energy_above_hull_meV_per_atom": 0, "cohesive_energy_eV_per_atom": 5.71, "band_gap_eV": 0.0, "states_at_fermi_level_per_eV_per_atom": 0.63, "unenhanced_sommerfeld_coefficient_mJ_per_K2_per_mol_of_atoms": 1.49, "density_g_per_cm3": 10.2, "volume_Å3_per_atom": 15.71, "magnetic_order": "none", "formation_energy_with_spin_orbit_eV_per_atom": -0.341, "band_gap_with_spin_orbit_eV": 0.0, "states_at_fermi_level_with_spin_orbit_per_eV_per_atom": 0.65, "dimensions_of_bonding": 3, "is_polar": false, "nearest_neighbours_Å": {"Ti–W": 2.7, "Ti–Pd": 2.77}, "neighbours": {"Ti": "4 W at 2.70 Å, 4 Pd at 2.77 Å and 6 Ti (1 at 3.02, 4 at 3.16 and 1 at 3.26 Å)", "W": "8 Ti at 2.70 Å, 2 Pd at 3.14 Å and 4 W at 3.16 Å", "Pd": "8 Ti at 2.77 Å, 2 W at 3.14 Å and 4 Pd at 3.16 Å"}, "lowest_mixture_of_other_formulas": [{"formula": "Ti2Pd", "space_group": "I4/mmm", "share_of_atoms": 0.609, "formation_energy_eV_per_atom": -0.453, "structure_is_from": "the Materials Project"}, {"formula": "TiW4", "space_group": "R-3m", "share_of_atoms": 0.312, "formation_energy_eV_per_atom": -0.085, "structure_is_from": "our own calculations"}, {"formula": "Ti2Pd3", "space_group": "Cmcm", "share_of_atoms": 0.078, "formation_energy_eV_per_atom": -0.616, "structure_is_from": "the Materials Project"}], "energy_above_that_mixture_meV_per_atom": -2}, "structure": {"cell": {"a": 3.164, "c": 6.275}, "sites": [["Ti", "2g", 0, 0, 0.2403], ["W", "1c", 0.5, 0.5, 0], ["Pd", "1d", 0.5, 0.5, 0.5]], "relaxed_in": "r²SCAN", "before_relaxation": {"source": "a calculated one from the Open Quantum Materials Database", "space_group": "P4/mmm", "cell": {"a": 3.172, "c": 6.294}, "sites": [["Ti", "2g", 0, 0, 0.2392], ["W", "1c", 0.5, 0.5, 0], ["Pd", "1d", 0.5, 0.5, 0.5]]}}, "notes_on_the_results": {"notes": ["Learned potentials relaxed some other structures of this formula and put them higher, and DFT didn't calculate them. The nearest is in space group Fm-3m, and is estimated to lie about 65 meV per atom higher.", "The relaxed crystal is itself among the listed phases, one from OQMD.", "No lower state came from starting with parallel or opposed spins."]}, "run_times": {"relaxation_and_ground_state": ["The learned potential PET-MAD, first guess at the structure, which DFT may not use (4 atoms): 13 s on 4 vCPUs (AMD EPYC).", "Our DFT code, r²SCAN single point, 10 runs: from 4 s (4 atoms, 512 k-points, light settings) to 18 s (4 atoms, 486 k-points, spin-polarised, light settings) on 4 vCPUs, summing to 93 s.", "Our DFT code, r²SCAN relaxation, 2 runs (4 atoms, 5 steps): 6 s (576 k-points) and 45 s (3,388 k-points) on 4 vCPUs (AMD EPYC).", "Our DFT code, r²SCAN single point with band energies (4 atoms, 810 k-points, bands at 306 k-points): 9 s on 4 vCPUs (Intel Xeon 6975P-C).", "Our DFT code, r²SCAN single point with density of states (4 atoms, 2,250 k-points): 17 s on 4 vCPUs (Intel Xeon Platinum 8259CL).", "Our DFT code, r²SCAN+SOC single point with density of states (4 atoms, 2,250 k-points): 22 s on 4 vCPUs (AMD EPYC 9R45).", "Together these used 14 vCPU-minutes."]}}